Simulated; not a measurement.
{"formula": "CaLaPd2Pt6B2", "space_group": "P6/mmm", "property": "electric field gradients and quadrupole couplings", "method": {"name": "r²SCAN", "program": "our DFT code", "known_error": "These runs use's own PAW data, which differ from the ground state's."}, "notes": ["The gradients are for atoms at rest. Vzz is the tensor's principal value of largest size. A coupling is the size of eQVzz/h, for the isotope's tabulated quadrupole moment Q (Stone, IAEA, INDC(NDS)-0833, 2021).", "Spin–orbit coupling is left out, which can move the gradients at and beside Pt. In our tests it moved some heavy elements' by next to nothing, and Bi's in Bi₂Se₃ by over half.", "We haven't compared a gradient at Pt with measurement, so the known error doesn't cover it."], "caution": "Some of these results are doubtful; see the notes after them.", "values": {"sites": {"Ca": {"Vzz_1e21_V_per_m2": 3.1, "asymmetry": 0.0, "isotope": "43Ca", "quadrupole_coupling_size_MHz": 3.06, "highest_NQR_line_MHz": 0.655}, "La": {"Vzz_1e21_V_per_m2": 14.6, "asymmetry": 0.0, "isotope": "139La", "quadrupole_coupling_size_MHz": 72.6, "highest_NQR_line_MHz": 15.6}, "Pd": {"Vzz_1e21_V_per_m2": -4.95, "asymmetry": 0.0, "isotope": "105Pd", "quadrupole_coupling_size_MHz": 79.0, "highest_NQR_line_MHz": 23.7}, "Pt": {"Vzz_1e21_V_per_m2": -22.5, "asymmetry": 0.61, "Vzz_axis": "at right angles to c"}, "B": {"Vzz_1e21_V_per_m2": -0.37, "asymmetry": 0.0, "isotope": "11B", "quadrupole_coupling_size_MHz": 0.365, "highest_NQR_line_MHz": 0.183}}}, "structure": {"cell": {"a": 5.487, "c": 7.627}, "sites": [["Ca", "1a", 0, 0, 0], ["La", "1b", 0, 0, 0.5], ["Pd", "2c", "1/3", "2/3", 0], ["Pt", "6i", 0.5, 0, 0.2997], ["B", "2d", "1/3", "2/3", 0.5]], "relaxed_in": "r²SCAN", "starting_structure": "a calculated one from the Open Quantum Materials Database"}, "ground_state": {"method": "r²SCAN", "program": "our DFT code", "energy_above_hull_meV_per_atom": 33, "magnetic_order": "none"}, "notes_on_the_results": {"notes": ["By Löwdin's projections in our DFT code, Pt's d orbitals hold 8.90 electrons, and dxy + dx²−y² − (dxz + dyz)/2 − dz² is +0.15, with z along the axis of Vzz. These counts move charge from anions to cations, so they compare only between sites with like neighbours, and to about 0.03 electron. A positive imbalance makes Vzz more positive, but uneven p orbitals, which aren't counted, often outweigh it.", "The gradient at Pd and Pt is what is left of large parts that cancel. In our repeats of gradients over 0.3 × 10²¹ V/m² that passed our other checks, our DFT code's and VASP's sizes differed by over a quarter at 3 of 36 sites of Pd.", "At Ca, La, Pd and B, a coarser mesh of k-points may change the gradient by up to a quarter, or by 0.04 × 10²¹ V/m² where it is small."]}, "run_times": {"this_property": ["Our DFT code, r²SCAN single point with electric field gradients (12 atoms, 1,296 k-points): 47 s on 4 vCPUs (Intel Xeon).", "Our DFT code, r²SCAN single point with electric field gradients on a coarser k-mesh as a check (12 atoms, 567 k-points): 30 s on 4 vCPUs (Intel Xeon).", "Our DFT code, r²SCAN single point (12 atoms, 567 k-points): 52 s on 4 vCPUs (Intel Xeon).", "Together these used 8.6 vCPU-minutes."]}}